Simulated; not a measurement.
{"formula": "Ca3LaIr8", "space_group": "P3m1", "property": "relaxed structure and formation energy", "method": {"name": "r²SCAN", "program": "dft", "known_error": "On alloys and other crystals with few anions or none in our tests, it missed measured formation enthalpies by 0.05 eV per atom and volumes by 1.5% on average. Its competing phases and elements may have used any of our builds. Put on one zero, their energies agreed within 0.13 meV per atom in nine of ten, but about one magnetic run in fifty ended in another state."}, "notes": ["A learned potential took the relaxation's first steps, and DFT finished it. No distortion of lower symmetry was looked for, except any that an order of spins or orbitals brings, so the crystal may be unstable against one.", "The values with spin–orbit coupling rest on a further run, with no atom moved. All the others leave it out.", "The hull is built from a list of measured and predicted phases of these elements, in the same method. Most of those were relaxed by a learned potential and then loosely by DFT, which in a few left the potential's cell as it was.", "In our tests the cohesive energies of 22 transition metals missed by 0.4 eV per atom on average, and a compound carries its elements' errors in proportion.", "The states at the Fermi level are averaged over about 0.1 eV.", "A label such as Ca1 counts that element's sites, in the structure's order.", "The formation energy is relative to fcc Ca, double hcp La and fcc Ir.", "Our list of phases has no other structure of this formula, so none was compared."], "structure": {"cell": {"a": 5.342, "c": 8.783}, "sites": [["Ca", "1a", 0, 0, 0], ["Ca", "1a", 0, 0, 0.3571], ["Ca", "1b", "1/3", "2/3", 0.4875], ["La", "1b", "1/3", "2/3", 0.8542], ["Ir", "1c", "2/3", "1/3", 0.4257], ["Ir", "1c", "2/3", "1/3", 0.9281], ["Ir", "3d", 0.4972, 0.5028, 0.1772], ["Ir", "3d", 0.8369, 0.1631, 0.6727]], "relaxed_in": "r²SCAN", "before_relaxation": {"source": "a calculated one from the Alexandria database", "space_group": "P3m1", "cell": {"a": 5.382, "c": 8.826}, "sites": [["Ca", "1a", 0, 0, 0], ["Ca", "1a", 0, 0, 0.3591], ["Ca", "1b", "1/3", "2/3", 0.488], ["La", "1b", "1/3", "2/3", 0.8558], ["Ir", "1c", "2/3", "1/3", 0.4271], ["Ir", "1c", "2/3", "1/3", 0.9286], ["Ir", "3d", 0.497, 0.503, 0.1782], ["Ir", "3d", 0.8372, 0.1628, 0.6743]]}}, "values": {"formation_energy_eV_per_atom": -0.593, "energy_above_hull_meV_per_atom": 11, "cohesive_energy_eV_per_atom": 6.19, "band_gap_eV": 0.0, "states_at_fermi_level_per_eV_per_atom": 0.6, "unenhanced_sommerfeld_coefficient_mJ_per_K2_per_mol_of_atoms": 1.42, "density_g_per_cm3": 13.75, "volume_Å3_per_atom": 18.09, "magnetic_order": "none", "formation_energy_with_spin_orbit_eV_per_atom": -0.595, "band_gap_with_spin_orbit_eV": 0.0, "states_at_fermi_level_with_spin_orbit_per_eV_per_atom": 0.73, "dimensions_of_bonding": 3, "is_polar": true, "nearest_neighbours_Å": {"Ir–Ir": 2.61, "Ca–Ir": 3.09, "La–Ir": 3.11}, "neighbours": {"Ca1": "12 Ir (6 at 3.09, 3 at 3.15 and 3 at 3.25 Å), 1 Ca at 3.14 Å and 3 La at 3.34 Å", "Ca2": "12 Ir (6 at 3.10, 3 at 3.14 and 3 at 3.16 Å) and 4 Ca (1 at 3.14 and 3 at 3.29 Å)", "Ca3": "12 Ir (3 at 3.12 and 9 at 3.13 Å), 1 La at 3.22 Å and 3 Ca at 3.29 Å", "La": "12 Ir (6 at 3.11, 3 at 3.15 and 3 at 3.22 Å) and 4 Ca (1 at 3.22 and 3 at 3.34 Å)", "Ir1": "6 Ir (3 at 2.68 and 3 at 2.69 Å) and 6 Ca (3 at 3.13 and 3 at 3.14 Å) [icosahedron]", "Ir2": "6 Ir (3 at 2.69 and 3 at 2.74 Å), 3 Ca at 3.15 Å and 3 La at 3.15 Å [icosahedron]", "Ir3": "6 Ir (2 at 2.63, 2 at 2.69 and 2 at 2.72 Å), 5 Ca (2 at 3.09, 2 at 3.10 and 1 at 3.12 Å) and 1 La at 3.22 Å [icosahedron]", "Ir4": "6 Ir at 2.61 to 2.74 Å, 2 La at 3.11 Å and 4 Ca (2 at 3.13, 1 at 3.16 and 1 at 3.25 Å) [icosahedron]"}, "lowest_mixture_of_other_formulas": [{"formula": "CaIr2", "space_group": "P6_3/mmc", "share_of_atoms": 0.75, "formation_energy_eV_per_atom": -0.545, "structure_is_by_analogy": true}, {"formula": "LaIr2", "space_group": "Fd-3m", "share_of_atoms": 0.25, "formation_energy_eV_per_atom": -0.781, "structure_is_from": "the Materials Project"}], "energy_above_that_mixture_meV_per_atom": 11}, "notes_on_the_results": {"notes": ["The relaxed crystal is itself among the listed phases, one from Alexandria.", "No lower state came from starting with parallel or opposed spins."]}, "run_times": {"relaxation_and_ground_state": ["The learned potential PET-MAD, first guess at the structure, which DFT may not use (12 atoms): 10 s on 4 vCPUs (Intel Xeon).", "r²SCAN single point, 17 runs (12 atoms): from 15 s (196 k-points, light settings) to 39 s (450 k-points) on 4 vCPUs (AMD EPYC), summing to 9.0 min.", "r²SCAN single point, 5 runs (spin-polarised, light settings): from 20 s (12 atoms, 196 k-points) to 54 s (24 atoms, 96 k-points) on 16 vCPUs (AMD EPYC), summing to 2.5 min.", "r²SCAN relaxation (12 atoms, 240 k-points, 5 steps): 18 s on 16 vCPUs (AMD EPYC).", "r²SCAN single point with band energies (12 atoms, 243 k-points, bands at 141 k-points): 22 s on 16 vCPUs (AMD EPYC).", "r²SCAN single point with density of states (12 atoms, 144 k-points, 1,152-point k-mesh for the density of states): 19 s on 16 vCPUs (AMD EPYC).", "r²SCAN+SOC single point with density of states (12 atoms, 144 k-points, 1,152-point k-mesh for the density of states): 69 s on 16 vCPUs (AMD EPYC).", "Together these used 1.8 vCPU-hours."]}}